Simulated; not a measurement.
{"formula": "CaCuP", "space_group": "I4_1md", "property": "band gap", "method": {"name": "HSE06, without phonons or spin–orbit coupling, but for the values that name the coupling", "program": "dft", "known_error": "In our tests on 80 compounds of Cu or Ag, HSE06 missed the measured gap by 0.35 eV on average, and was usually too narrow."}, "notes": ["HSE06's band edges were sought on its k-mesh, at points where the ground state's bands lie at or near their edges, and where its own levels pointed to a narrower gap. So a place that symmetry doesn't fix is usually taken from those bands, and is only rough.", "The change that spin–orbit coupling makes to the gap is from HSE06 made self-consistent with it.", "Coordinates of k are in the reciprocal axes of the conventional cell."], "caution": "The crystal's structure or ground state is in some doubt; see the notes after the results.", "structure": {"cell": {"a": 4.009, "c": 13.776}, "sites": [["Ca", "4a", 0, 0, 0], ["Cu", "4a", 0, 0, 0.4162], ["P", "4a", 0, 0, 0.5841]], "relaxed_in": "r²SCAN", "starting_structure": "a calculated one from the Alexandria database"}, "values": {"band_gap_eV": 0.11, "gap_type": "indirect", "valence_top_at": "near k = (0.4, 0, 1)", "conduction_bottom_at": "zone-boundary point k = (0.5, 0.5, 0)", "least_direct_gap_eV": 0.81, "least_direct_gap_at": "near k = (0.4, 0, 1)", "band_gap_with_spin_orbit_eV": 0.09, "least_direct_gap_with_spin_orbit_eV": 0.8}, "measured": ["Measured on CaCuP (hexagonal, planar Cu-P sheets, P63/mmc): band gap 0.9 eV (film, optical transmission and reflection)."], "ground_state": {"method": "r²SCAN", "program": "dft", "energy_above_hull_meV_per_atom": 60, "band_gap_eV": 0.0, "magnetic_order": "none"}, "notes_on_the_results": {"notes": ["The remaining notes are on the crystal's structure and ground state.", "The crystal lies 60 meV per atom above another structure of this formula, one from the Materials Project in space group P6_3/mmc."]}, "run_times": {"this_property": ["HSE06 single point with band energies, 2 runs (6 atoms, 147 k-points): 24 s (bands at 10 k-points) and 44 s (bands at 5 k-points) on 16 vCPUs (Intel Xeon).", "r²SCAN+SOC single point with band energies (6 atoms, 243 k-points, with a search for the band edges over many further k-points): 9 s on 16 vCPUs (AMD EPYC).", "HSE06+SOC single point with band energies, 2 runs (6 atoms, 147 k-points): 61 s (bands at 4 k-points) and 4.0 min (bands at 10 k-points) on 16 vCPUs.", "Together these used 1.7 vCPU-hours."]}}